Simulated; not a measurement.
{"formula": "AuInSe2", "space_group": "P-42_1m", "property": "band gap under pressure", "method": {"name": "r²SCAN+rVV10, from cells of slightly less and more volume with the shape and atoms relaxed, at 0 K", "program": "dft", "known_error": "In our tests of r²SCAN on nine mostly stiff crystals without moments, the gap's dE/d ln V was on average 1.0 eV from the measured one and its dE/dP 7 meV per GPa, though a soft crystal's error per GPa can be many times that."}, "notes": ["Its molecules, chains or layers are only weakly bound to one another, so the modulus, and any slope per GPa, is rough.", "The slopes leave out spin–orbit coupling, which can change them.", "The remaining notes are on the crystal's structure and ground state.", "The gap in r²SCAN+rVV10 is typically 20 to 30% too narrow, by our tests.", "With spin–orbit coupling a gap in r²SCAN+rVV10 is usually too narrow, so it needn't be nearer the real one than the gap without."], "caution": "Some of these results are doubtful; see the notes after them.", "structure": {"cell": {"a": 5.818, "c": 6.338}, "sites": [["Au", "2c", 0, 0.5, 0.3031], ["In", "2a", 0, 0, 0], ["Se", "4e", 0.2077, 0.7077, 0.742]], "relaxed_in": "r²SCAN+rVV10", "starting_structure": "a calculated one from the Alexandria database"}, "values": {"gap_slope_with_pressure_meV_per_GPa": -36.7, "gap_slope_with_log_volume_eV": 1.09, "least_direct_gap_slope_with_log_volume_eV": -0.11, "hydrostatic_bulk_modulus_GPa": 29.7}, "ground_state": {"method": "r²SCAN+rVV10", "program": "dft", "energy_above_hull_meV_per_atom": 23, "band_gap_eV": 1.92, "band_gap_with_spin_orbit_eV": 1.77, "magnetic_order": "none"}, "notes_on_the_results": {"notes": ["With 2% less and more volume (steps of 0.02 in ln V), and the shape and atoms relaxed, the pressure changes by +0.66 and −0.53 GPa, which is a bulk modulus of 29.7 GPa. Each 1% of volume changes a by 0.24% and c by 0.53%.", "The r²SCAN+rVV10 gap changes by −22 meV when squeezed and by +22 meV when stretched, so dE/d ln V is 1.09 eV and dE/dP is −36.7 meV per GPa.", "The least direct gap changes by +5 meV when squeezed and by +1 meV when stretched, so its dE/d ln V is −0.11 eV and its dE/dP is 3.7 meV per GPa. The two sides differ, so that slope is rough.", "A slope of under 1 eV in the volume is within the method's error, so even its sign is unsure.", "The remaining notes are on the crystal's structure and ground state.", "Another structure of this formula, one from OQMD in space group I-42m, lies 7 meV per atom below the crystal."]}, "run_times": {"this_property": ["r²SCAN+rVV10 relaxation in a fixed cell, 5 runs (8 atoms, 192 k-points): from 8 s (1 step) to 15 s (4 steps) on 16 vCPUs, summing to 57 s.", "r²SCAN+rVV10 single point with band energies, 3 runs (8 atoms, 48 k-points, bands at 55 k-points): 14 to 18 s each on 4 vCPUs (AMD EPYC), summing to 47 s.", "Together these used 18 vCPU-minutes."]}}